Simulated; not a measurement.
{"formula": "K3Nd3P4S16", "space_group": "C2/c", "property": "orbital make-up of the electronic states", "method": {"name": "r²SCAN+rVV10, with Löwdin's projections of the states", "program": "our DFT code", "known_error": "In our tests on 61 crystals, our DFT code and VASP agreed within 0.05 eV on a centre and 1 point on a share nine times in ten, but another choice of orbitals often changes a share by 10 to 60% of itself, and typically moves a centre by 0.1 eV, or by 0.3 for an early metal's d and 0.7 for a metal's p."}, "notes": ["Our DFT code projects the states on free atoms' orbitals, made orthogonal by Löwdin's method, and our own script averages over energy, so counts and shares are approximate.", "A shell's centre is the mean energy of the middle 80% of its filled states, over all its element's atoms, and its marks are the means around their 10% and 90% points. Its count includes its share of the bonds, so a formally empty shell has one too.", "Energies are from the valence-band top, and states are counted down to −17 eV. A shell may have gaps between its marks, so its centre is a mean and needn't be a level. Weight in a distant band can pull a mark far out, and the centre too.", "The shares of the highest filled and the lowest empty state are means over any states that are degenerate with them. Those within 0.3 eV can differ, since a flatter band nearby can outweigh that state.", "The rest of the states lies in shells that aren't named, such as most elements' outer s, or in no orbital, as between the atoms. Most metals' empty p shells aren't projected on, so their neighbours' counts and shares take in part of that weight.", "The d shell of Nd is wide enough to take in part of the neighbours' states, so its weight in the filled states can be too high.", "The remaining notes are on the crystal's structure and ground state.", "Nd is calculated as trivalent, with its 4f electrons held in the core, so their moment and levels are left out. Its PAW file is pslibrary's, regenerated with an added f projector that was set by agreement with VASP.", "The gap in r²SCAN+rVV10 is usually too narrow, but the 4f levels that are left out, above all Pr's and Tb's, can really lie inside a wide gap, and make the real one narrower still."], "structure": {"cell": {"a": 16.202, "b": 11.626, "c": 14.662, "beta": 90.22}, "sites": [["K", "4a", 0, 0, 0], ["K", "8f", 0.2104, 0.179, 0.3392], ["Nd", "4e", 0, 0.7498, 0.25], ["Nd", "8f", 0.13, 0.3815, 0.0134], ["P", "8f", 0.0831, 0.3141, 0.5221], ["P", "8f", 0.1849, 0.1454, 0.8589], ["S", "8f", 0.0105, 0.2611, 0.4159], ["S", "8f", 0.0204, 0.4335, 0.6029], ["S", "8f", 0.0927, 0.0473, 0.806], ["S", "8f", 0.1121, 0.1808, 0.6049], ["S", "8f", 0.1608, 0.3156, 0.8263], ["S", "8f", 0.1859, 0.3926, 0.4735], ["S", "8f", 0.1853, 0.1314, 0.9984], ["S", "8f", 0.2031, 0.3999, 0.1912]], "relaxed_in": "r²SCAN+rVV10", "starting_structure": "a measured one from the Crystallography Open Database"}, "values": {"filled_shells": {"K 3p": {"electrons_per_atom": 6.0, "centre_eV": -12.57, "lower_mark_eV": -12.9, "upper_mark_eV": -12.1}, "Nd 5d": {"electrons_per_atom": 1.8, "centre_eV": null, "lower_mark_eV": null, "upper_mark_eV": -0.8}, "P 3p": {"electrons_per_atom": 2.8, "centre_eV": null, "lower_mark_eV": null, "upper_mark_eV": -4.3}, "S 3p": {"electrons_per_atom": 4.6, "centre_eV": -2.07, "lower_mark_eV": -5.3, "upper_mark_eV": -0.4}}, "shares_within_0.3_eV_of_the_valence_band_top_percent": {"S 3p": 96, "Nd 5d": 2, "the rest": 2}, "shares_within_0.3_eV_of_the_conduction_band_bottom_percent": {"Nd 5d": 44, "S 3p": 28, "P 3p": 2, "the rest": 27}, "shares_of_the_highest_filled_state_percent": {"S 3p": 96, "Nd 5d": 2, "the rest": 2}, "shares_of_the_lowest_empty_state_percent": {"Nd 5d": 39, "S 3p": 30, "P 3p": 2, "the rest": 28}}, "ground_state": {"method": "r²SCAN+rVV10", "program": "our DFT code", "energy_above_hull_meV_per_atom": 0, "magnetic_order_without_4f_moments": "none"}, "notes_on_the_results": {"notes": ["Part of Nd 5d lies far down, among the s bands, which pull its lower mark down to −11.0 eV, and can pull its centre too, which comes out at −3.04 eV, so neither is given as a value.", "Part of P 3p lies far down, among the s bands, which pull its lower mark down to −12.7 eV, and can pull its centre too, which comes out at −7.43 eV, so neither is given as a value.", "The highest energy at which K 3p holds most of the states is −12.12 eV, with no empty range between that and the next filled states."]}, "run_times": {"this_property": ["Our DFT code, r²SCAN+rVV10 single point with density of states (52 atoms, 3×3×3 k-mesh, 144-point k-mesh for the density of states): 4.2 min on 16 vCPUs (AMD EPYC)."]}}